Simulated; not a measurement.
{"formula": "CuAuSb2", "space_group": "Amm2", "property": "plasma frequency and Fermi velocity", "method": {"name": "r²SCAN", "program": "The DFT code and BoltzTraP2 26.3.1", "known_error": "In our tests on 28 metals, its plasma frequencies missed the measured ones by 13% in the median and were mostly too high, most of all in the magnets Fe and FeSn, at 1.7 and 2.6 times the measured."}, "notes": ["BoltzTraP2 interpolated the bands from 978 irreducible k-points. The sums over the Fermi surface are at 300 K, without spin–orbit coupling. The plasma frequency is Drude's, unscreened. All electrons are taken to have one mean free path λ, which isn't calculated. Correlations that make electrons heavier are left out."], "values": {"plasma_frequency_eV": 5.7, "rms_fermi_velocity_1e5_m_per_s": 10.0, "resistivity_times_mean_free_path_1e-16_ohm_m2": 16.3, "lowest_plasma_frequency_eV": 3.16, "highest_plasma_frequency_eV": 7.71, "resistivity_times_mean_free_path_along_best_axis_1e-16_ohm_m2": 9.4, "resistivity_times_mean_free_path_along_worst_axis_1e-16_ohm_m2": 44.1}, "structure": {"cell": {"a": 4.622, "b": 4.955, "c": 8.118}, "sites": [["Cu", "2a", 0, 0, 0], ["Au", "2b", 0.5, 0, 0.1648], ["Sb", "2a", 0, 0, 0.3541], ["Sb", "2b", 0.5, 0, 0.827]], "relaxed_in": "r²SCAN", "starting_structure": "a calculated one from the Alexandria database"}, "ground_state": {"method": "r²SCAN", "program": "dft", "energy_above_hull_meV_per_atom": 89, "magnetic_order": "none"}, "notes_on_the_results": {"notes": ["The plasma frequency is 7.71 eV along b, 5.31 along a and 3.16 along c, with a root mean square of 5.70. On their own k-mesh, these sums have 0.29 states per eV and atom at the Fermi level.", "The resistivity times λ is 9.40 × 10⁻¹⁶ Ω m² along b, 18.3 along a and 44.1 along c, with a harmonic mean of 16.3."]}, "run_times": {"this_property": ["r²SCAN single point with band energies, 4 runs (4 atoms, 504 k-points): from 31 s (bands at 155 k-points) to 65 s (bands at 320 k-points) on 4 vCPUs (Intel Xeon), summing to 2.9 min.", "r²SCAN single point with band energies (4 atoms, 504 k-points, bands at 978 k-points): 20 s on 16 vCPUs (Intel Xeon).", "BoltzTraP2, band interpolation and Boltzmann transport, 3 runs (4 atoms, 4 bands): from 6 s (155 irreducible k-points) to 11 s (978 irreducible k-points) on 4 vCPUs (AMD EPYC), summing to 25 s.", "Together these used 19 vCPU-minutes."]}}